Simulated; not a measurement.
{"formula": "RbPb2Br5", "space_group": "I4/mcm", "property": "the gap and the moments in a hybrid functional", "method": {"name": "a hybrid functional, starting from the crystal as relaxed in r²SCAN+rVV10", "program": "dft", "settings": {"hybrid": "r2SCANh"}, "run_in": "r²SCANh", "as_run": ["The DFT code calculated the crystal as relaxed in r²SCAN+rVV10, with no atom moved, in r²SCANh, which has 10% exact exchange at every range, with the rest of exchange and correlation from r²SCAN."], "in_general": "Bands and any moments are made self-consistent in the hybrid from the ground state's magnetic order, with atoms held and without spin–orbit coupling. The less a crystal screens, the more exact exchange it needs. In our tests against 125 nonmagnetic solids' measured gaps, HSE06 was mostly nearer where PBE0 gave under 5 eV, which averaged 0.5 too wide. PBE0 was nearer above. Beyond 6.5 eV both fell short. The DFT code gives the levels and the moments, and our own scripts find the band edges among them.", "caveats": ["Spin–orbit coupling, which is left out, may narrow this gap. In our tests on 186 insulators with lead, pooled over methods from PBE and r²SCAN to hybrids and G₀W₀, it took 0.3 eV off the gap in the median, and up to 1.4."]}, "notes": ["The DFT code calculated the crystal as relaxed in r²SCAN+rVV10, with no atom moved, in r²SCANh, which has 10% exact exchange at every range, with the rest of exchange and correlation from r²SCAN."], "values": {"band_gap_by_r²SCANh_in_eV": 3.93}, "structure": {"cell": {"a": 8.394, "c": 14.41}, "sites": [["Rb", "4a", 0, 0, 0.25], ["Pb", "8h", 0.1633, 0.6633, 0], ["Br", "4c", 0, 0, 0], ["Br", "16l", 0.1549, 0.6549, 0.3629]], "relaxed_in": "r²SCAN+rVV10", "starting_structure": "a measured one from the Crystallography Open Database"}, "notes_on_the_results": {"notes": ["Band gap (r²SCANh): 3.93 eV, indirect, from a point near k = (0.56, 0, 0.03) to the zone-boundary point k = (0, 0, 1). The least direct gap is 4.07 eV, at the zone-boundary point k = (0, 0, 1). Spin–orbit coupling, which is left out, may narrow this gap. In our tests on 186 insulators with lead, pooled over methods from PBE and r²SCAN to hybrids and G₀W₀, it took 0.3 eV off the gap in the median, and up to 1.4. r²SCAN+rVV10's own gap is 3.35 eV, and its least direct gap is 3.48 eV. Here k is in the reciprocal axes of the conventional cell."]}, "run_times": {"this_calculation": ["r²SCANh single point with band energies (16 atoms, 16 k-points, bands at 3 k-points): 33 s on 16 vCPUs (AMD EPYC)."]}}